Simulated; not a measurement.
{"material": "amorphous Al₀.₆Hf₀.₄O₁.₇ on 4H-SiC", "family": "amorphous insulators on GaN and silicon carbide", "design": {"channel": "4H-SiC", "host": "Al", "guest": "Hf", "share": 0.4, "nitrogen": 0}, "what": "one periodic stack of amorphous Al₀.₆Hf₀.₄O₁.₇ and 4H-SiC(0001), with two interfaces", "formula": "Al24Hf16C120H24O80Si120", "method": "Quenched from the melt with the learned potential PET-MAD, and partly relaxed in r²SCAN with the channel's inner planes held. The barriers use this stack's line-up, HSE06 edges for the channel, and dielectric-dependent PBE0 edges for the vibrating glass. The channel is two mirrored halves, whose backs are capped with hydrogen and face each other across a gap.", "check_against_measurements": {"summary": "Barriers for holes were compared with 18 photoemission values from three groups, mostly of simple oxides on GaN. A change of insulator within one group's values was 0.63 eV off, against 1.03 eV for predicting no change, but among the metal oxides alone it was hardly better than predicting no change. Barriers for electrons failed the same check (1.6 eV off, no better than no change), and oxynitrides, the interface's own dipole and the other properties are unchecked.", "properties": {"barrier for holes": {"bar": "missed, with an error in a change of 0.63 eV, where 0.5 was allowed and predicting no change gives 1.03", "least_change_taken_as_resolved": "0.65 eV"}}, "failed": {"barrier for electrons": "an error in a change of 1.63 eV, against a bar of 0.50 and 1.60 for predicting no change"}}, "known_limit": "Against 12 measured cases on GaN and SiC, ten of this method's conduction edges were within about 0.8 eV, as often high as low. MgO's was about 3 eV too low, and that of an oxide of Al and Ti 1.5 eV too high. So a change in the barrier for electrons between insulators was no better than predicting none.", "caveats": ["By our own rule, a cell is partly crystallised if its cations' strongest Bragg peak is over half a perfect crystal's. Glassy ones have 0.15 to 0.4 of it, and some lie between.", "The hybrid's gaps of these glasses can miss those of real films by about 2 eV either way. Silica's is 9.9 eV against a measured 8.9 (Afanas'ev and Stesmans, 2000), and MgO's barriers on GaN are 2.3 eV for holes and 0.1 for electrons, against a measured 1.2 and 2.8 (Supardan and colleagues, 2019)."], "against_photoemission": "This very pair wasn't compared. In the check's Al₂Hf₂O₇ on 4H-SiC, the insulator's conduction edge over the channel's valence edge is 0.24 eV below one group's measured value, and the barrier for holes is 1.01 eV above one group's measured value. This design may miss by another amount.", "quench_ps": 14.1, "partly_crystallised": false, "strongest_bragg_peak_of_the_cations": 0.216, "barriers_ev": {"electrons": 1.234, "holes": 2.441}, "r2scan_gap_at_one_k_point_ev": 3.076, "largest_force_left_ev_angstrom": 0.08, "structure_from_learned_potential": {"lattice_angstrom": [[9.228, 5.328, 0.0], [-9.228, 5.328, 0.0], [0.0, 0.0, 45.2]], "sites_fractional": [["Si", 0.003, 0.5026, 0.6063], ["Si", 0.1691, 0.8368, 0.606], ["Si", 0.9977, 0.9983, 0.6094], ["Si", 0.1653, 0.3344, 0.6051], ["Si", 0.331, 0.6702, 0.6056], ["Si", 0.3356, 0.1723, 0.6062], ["Si", 0.5006, 0.5063, 0.606], ["Si", 0.6653, 0.8354, 0.6062], ["Si", 0.5021, 0.009, 0.6059], ["Si", 0.6678, 0.3402, 0.6063], ["Si", 0.8344, 0.6688, 0.6065], ["Si", 0.8341, 0.1671, 0.605], ["C", 0.1671, 0.6697, 0.5917], ["C", 0.335, 0.0056, 0.5923], ["C", 0.1652, 0.1664, 0.5935], ["C", 0.3333, 0.5034, 0.5923], ["C", 0.4989, 0.8383, 0.5928], ["C", 0.5011, 0.3394, 0.5923], ["C", 0.6673, 0.6699, 0.5924], ["C", 0.8336, 0.9992, 0.5925], ["C", 0.6681, 0.1727, 0.5924], ["C", 0.8354, 0.5026, 0.5928], ["C", 0.0009, 0.8355, 0.5934], ["C", 0.0001, 0.3346, 0.5918], ["Si", 0.1666, 0.6671, 0.5504], ["Si", 0.3335, 0.0009, 0.5505], ["Si", 0.1658, 0.1659, 0.5511], ["Si", 0.3334, 0.5006, 0.5504], ["Si", 0.4997, 0.8344, 0.5506], ["Si", 0.5002, 0.3346, 0.5505], ["Si", 0.6668, 0.6672, 0.5506], ["Si", 0.8338, 0.9994, 0.5508], ["Si", 0.6666, 0.1678, 0.5505], ["Si", 0.8338, 0.5003, 0.5508], ["Si", 0.9998, 0.8339, 0.5512], ["Si", 1.0, 0.3335, 0.5504], ["C", 0.1667, 0.5, 0.5368], ["C", 0.3333, 0.8333, 0.5368], ["C", 0.1667, 1.0, 0.5368], ["C", 0.3333, 0.3333, 0.5368], ["C", 0.5, 0.6667, 0.5368], ["C", 0.5, 0.1667, 0.5368], ["C", 0.6667, 0.5, 0.5368], ["C", 0.8333, 0.8333, 0.5368], ["C", 0.6667, 1.0, 0.5368], ["C", 0.8333, 0.3333, 0.5368], ["C", 0.0, 0.6667, 0.5368], ["C", 0.0, 0.1667, 0.5368], ["Si", 0.1667, 0.5, 0.4949], ["Si", 0.3333, 0.8333, 0.4949], ["Si", 0.1667, 1.0, 0.4949], ["Si", 0.3333, 0.3333, 0.4949], ["Si", 0.5, 0.6667, 0.4949], ["Si", 0.5, 0.1667, 0.4949], ["Si", 0.6667, 0.5, 0.4949], ["Si", 0.8333, 0.8333, 0.4949], ["Si", 0.6667, 1.0, 0.4949], ["Si", 0.8333, 0.3333, 0.4949], ["Si", 0.0, 0.6667, 0.4949], ["Si", 0.0, 0.1667, 0.4949], ["C", 0.1667, 0.6667, 0.4809], ["C", 0.3333, 0.0, 0.4809], ["C", 0.1667, 0.1667, 0.4809], ["C", 0.3333, 0.5, 0.4809], ["C", 0.5, 0.8333, 0.4809], ["C", 0.5, 0.3333, 0.4809], ["C", 0.6667, 0.6667, 0.4809], ["C", 0.8333, 0.0, 0.4809], ["C", 0.6667, 0.1667, 0.4809], ["C", 0.8333, 0.5, 0.4809], ["C", 0.0, 0.8333, 0.4809], ["C", 0.0, 0.3333, 0.4809], ["Si", 0.1667, 0.6667, 0.4392], ["Si", 0.3333, 0.0, 0.4392], ["Si", 0.1667, 0.1667, 0.4392], ["Si", 0.3333, 0.5, 0.4392], ["Si", 0.5, 0.8333, 0.4392], ["Si", 0.5, 0.3333, 0.4392], ["Si", 0.6667, 0.6667, 0.4392], ["Si", 0.8333, 0.0, 0.4392], ["Si", 0.6667, 0.1667, 0.4392], ["Si", 0.8333, 0.5, 0.4392], ["Si", 0.0, 0.8333, 0.4392], ["Si", 0.0, 0.3333, 0.4392], ["C", 1.0, 0.5, 0.4254], ["C", 0.1667, 0.8333, 0.4254], ["C", 0.0, 0.0, 0.4254], ["C", 0.1667, 0.3333, 0.4254], ["C", 0.3333, 0.6667, 0.4254], ["C", 0.3333, 0.1667, 0.4254], ["C", 0.5, 0.5, 0.4254], ["C", 0.6667, 0.8333, 0.4254], ["C", 0.5, 1.0, 0.4254], ["C", 0.6667, 0.3333, 0.4254], ["C", 0.8333, 0.6667, 0.4254], ["C", 0.8333, 0.1667, 0.4254], ["Si", 1.0, 0.5, 0.3835], ["Si", 0.1667, 0.8333, 0.3835], ["Si", 0.0, 0.0, 0.3835], ["Si", 0.1667, 0.3333, 0.3835], ["Si", 0.3333, 0.6667, 0.3835], ["Si", 0.3333, 0.1667, 0.3835], ["Si", 0.5, 0.5, 0.3835], ["Si", 0.6667, 0.8333, 0.3835], ["Si", 0.5, 1.0, 0.3835], ["Si", 0.6667, 0.3333, 0.3835], ["Si", 0.8333, 0.6667, 0.3835], ["Si", 0.8333, 0.1667, 0.3835], ["C", 0.1667, 0.6667, 0.3695], ["C", 0.3333, 0.0, 0.3695], ["C", 0.1667, 0.1667, 0.3695], ["C", 0.3333, 0.5, 0.3695], ["C", 0.5, 0.8333, 0.3695], ["C", 0.5, 0.3333, 0.3695], ["C", 0.6667, 0.6667, 0.3695], ["C", 0.8333, 0.0, 0.3695], ["C", 0.6667, 0.1667, 0.3695], ["C", 0.8333, 0.5, 0.3695], ["C", 0.0, 0.8333, 0.3695], ["C", 0.0, 0.3333, 0.3695], ["H", 0.1667, 0.6667, 0.3458], ["H", 0.3333, 0.0, 0.3458], ["H", 0.1667, 0.1667, 0.3458], ["H", 0.3333, 0.5, 0.3458], ["H", 0.5, 0.8333, 0.3458], ["H", 0.5, 0.3333, 0.3458], ["H", 0.6667, 0.6667, 0.3458], ["H", 0.8333, 0.0, 0.3458], ["H", 0.6667, 0.1667, 0.3458], ["H", 0.8333, 0.5, 0.3458], ["H", 0.0, 0.8333, 0.3458], ["H", 0.0, 0.3333, 0.3458], ["Si", 0.0011, 0.5049, 0.9994], ["Si", 0.1679, 0.8379, 0.001], ["Si", 0.9965, 0.0021, 0.0002], ["Si", 0.1639, 0.3314, 0.9983], ["Si", 0.3364, 0.6674, 0.002], ["Si", 0.3311, 0.1677, 0.9987], ["Si", 0.4973, 0.4978, 0.0006], ["Si", 0.6683, 0.8341, 0.0017], ["Si", 0.4993, 0.0058, 0.9978], ["Si", 0.6606, 0.3312, 0.9973], ["Si", 0.8308, 0.6685, 0.0001], ["Si", 0.8269, 0.1655, 0.0003], ["C", 0.1691, 0.6686, 0.0142], ["C", 0.3338, 0.0031, 0.0137], ["C", 0.1649, 0.1671, 0.0132], ["C", 0.3304, 0.4985, 0.0139], ["C", 0.5013, 0.8372, 0.0129], ["C", 0.4977, 0.3328, 0.0135], ["C", 0.6652, 0.6661, 0.0147], ["C", 0.8311, 0.0009, 0.0148], ["C", 0.6628, 0.1684, 0.0138], ["C", 0.8311, 0.5, 0.0119], ["C", 0.9985, 0.8344, 0.0138], ["C", 0.9984, 0.3351, 0.0124], ["Si", 0.1672, 0.6667, 0.056], ["Si", 0.334, 0.0012, 0.0554], ["Si", 0.1665, 0.1668, 0.0552], ["Si", 0.3324, 0.4992, 0.0558], ["Si", 0.5005, 0.8348, 0.0556], ["Si", 0.4996, 0.3328, 0.0553], ["Si", 0.6667, 0.6663, 0.0561], ["Si", 0.8328, 1.0, 0.0561], ["Si", 0.6654, 0.1671, 0.0553], ["Si", 0.8325, 0.4994, 0.055], ["Si", 0.9998, 0.8336, 0.0557], ["Si", 0.9998, 0.3338, 0.055], ["C", 0.1667, 0.5, 0.0695], ["C", 0.3333, 0.8333, 0.0695], ["C", 0.1667, 1.0, 0.0695], ["C", 0.3333, 0.3333, 0.0695], ["C", 0.5, 0.6667, 0.0695], ["C", 0.5, 0.1667, 0.0695], ["C", 0.6667, 0.5, 0.0695], ["C", 0.8333, 0.8333, 0.0695], ["C", 0.6667, 1.0, 0.0695], ["C", 0.8333, 0.3333, 0.0695], ["C", 0.0, 0.6667, 0.0695], ["C", 0.0, 0.1667, 0.0695], ["Si", 0.1667, 0.5, 0.1114], ["Si", 0.3333, 0.8333, 0.1114], ["Si", 0.1667, 1.0, 0.1114], ["Si", 0.3333, 0.3333, 0.1114], ["Si", 0.5, 0.6667, 0.1114], ["Si", 0.5, 0.1667, 0.1114], ["Si", 0.6667, 0.5, 0.1114], ["Si", 0.8333, 0.8333, 0.1114], ["Si", 0.6667, 1.0, 0.1114], ["Si", 0.8333, 0.3333, 0.1114], ["Si", 0.0, 0.6667, 0.1114], ["Si", 0.0, 0.1667, 0.1114], ["C", 0.1667, 0.6667, 0.1254], ["C", 0.3333, 0.0, 0.1254], ["C", 0.1667, 0.1667, 0.1254], ["C", 0.3333, 0.5, 0.1254], ["C", 0.5, 0.8333, 0.1254], ["C", 0.5, 0.3333, 0.1254], ["C", 0.6667, 0.6667, 0.1254], ["C", 0.8333, 0.0, 0.1254], ["C", 0.6667, 0.1667, 0.1254], ["C", 0.8333, 0.5, 0.1254], ["C", 0.0, 0.8333, 0.1254], ["C", 0.0, 0.3333, 0.1254], ["Si", 0.1667, 0.6667, 0.1671], ["Si", 0.3333, 0.0, 0.1671], ["Si", 0.1667, 0.1667, 0.1671], ["Si", 0.3333, 0.5, 0.1671], ["Si", 0.5, 0.8333, 0.1671], ["Si", 0.5, 0.3333, 0.1671], ["Si", 0.6667, 0.6667, 0.1671], ["Si", 0.8333, 0.0, 0.1671], ["Si", 0.6667, 0.1667, 0.1671], ["Si", 0.8333, 0.5, 0.1671], ["Si", 0.0, 0.8333, 0.1671], ["Si", 0.0, 0.3333, 0.1671], ["C", 1.0, 0.5, 0.1809], ["C", 0.1667, 0.8333, 0.1809], ["C", 0.0, 0.0, 0.1809], ["C", 0.1667, 0.3333, 0.1809], ["C", 0.3333, 0.6667, 0.1809], ["C", 0.3333, 0.1667, 0.1809], ["C", 0.5, 0.5, 0.1809], ["C", 0.6667, 0.8333, 0.1809], ["C", 0.5, 1.0, 0.1809], ["C", 0.6667, 0.3333, 0.1809], ["C", 0.8333, 0.6667, 0.1809], ["C", 0.8333, 0.1667, 0.1809], ["Si", 1.0, 0.5, 0.2228], ["Si", 0.1667, 0.8333, 0.2228], ["Si", 0.0, 0.0, 0.2228], ["Si", 0.1667, 0.3333, 0.2228], ["Si", 0.3333, 0.6667, 0.2228], ["Si", 0.3333, 0.1667, 0.2228], ["Si", 0.5, 0.5, 0.2228], ["Si", 0.6667, 0.8333, 0.2228], ["Si", 0.5, 1.0, 0.2228], ["Si", 0.6667, 0.3333, 0.2228], ["Si", 0.8333, 0.6667, 0.2228], ["Si", 0.8333, 0.1667, 0.2228], ["C", 0.1667, 0.6667, 0.2368], ["C", 0.3333, 0.0, 0.2368], ["C", 0.1667, 0.1667, 0.2368], ["C", 0.3333, 0.5, 0.2368], ["C", 0.5, 0.8333, 0.2368], ["C", 0.5, 0.3333, 0.2368], ["C", 0.6667, 0.6667, 0.2368], ["C", 0.8333, 0.0, 0.2368], ["C", 0.6667, 0.1667, 0.2368], ["C", 0.8333, 0.5, 0.2368], ["C", 0.0, 0.8333, 0.2368], ["C", 0.0, 0.3333, 0.2368], ["H", 0.1667, 0.6667, 0.2604], ["H", 0.3333, 0.0, 0.2604], ["H", 0.1667, 0.1667, 0.2604], ["H", 0.3333, 0.5, 0.2604], ["H", 0.5, 0.8333, 0.2604], ["H", 0.5, 0.3333, 0.2604], ["H", 0.6667, 0.6667, 0.2604], ["H", 0.8333, 0.0, 0.2604], ["H", 0.6667, 0.1667, 0.2604], ["H", 0.8333, 0.5, 0.2604], ["H", 0.0, 0.8333, 0.2604], ["H", 0.0, 0.3333, 0.2604], ["O", 0.1062, 0.8876, 0.8669], ["Al", 0.1281, 0.2778, 0.9263], ["O", 0.9598, 0.7821, 0.7704], ["O", 0.3079, 0.5082, 0.6862], ["O", 0.5002, 0.5203, 0.6433], ["O", 0.6637, 0.7144, 0.8029], ["O", 0.4684, 0.8255, 0.7911], ["O", 0.6661, 0.8151, 0.9642], ["O", 0.5655, 0.6119, 0.861], ["O", 0.8501, 0.9014, 0.8691], ["O", 0.195, 0.7197, 0.7018], ["O", 0.1382, 0.6983, 0.9149], ["Hf", 0.4758, 0.1597, 0.9338], ["Al", 0.8399, 0.8547, 0.9444], ["Hf", 0.0862, 0.013, 0.7775], ["O", 0.5354, 0.3357, 0.8995], ["O", 0.8965, 0.4323, 0.9112], ["O", 0.5705, 0.6596, 0.9139], ["Al", 0.1292, 0.9672, 0.9036], ["Al", 1.0, 0.9862, 0.6845], ["O", 0.489, 0.252, 0.7467], ["Al", 0.8333, 0.0552, 0.7359], ["O", 0.6545, 0.347, 0.643], ["Hf", 0.3265, 0.8609, 0.6727], ["O", 0.4977, 0.016, 0.9614], ["O", 0.5617, 0.4434, 0.8115], ["Al", 0.8558, 0.0762, 0.8275], ["Hf", 0.1967, 0.5526, 0.7291], ["Al", 0.8535, 0.3445, 0.7065], ["O", 0.0176, 0.5386, 0.8056], ["Hf", 0.9243, 0.366, 0.775], ["O", 0.6142, 0.6566, 0.6922], ["Al", 0.4853, 0.843, 0.7528], ["O", 0.7682, 0.5627, 0.898], ["O", 0.9884, 0.0813, 0.7536], ["O", 0.6587, 0.5812, 0.7473], ["O", 0.8515, 0.0206, 0.6968], ["O", 0.2104, 0.9739, 0.7455], ["O", 0.237, 0.7246, 0.7584], ["Hf", 0.769, 0.6248, 0.7895], ["O", 0.345, 0.5529, 0.8169], ["O", 0.3528, 0.189, 0.6424], ["O", 0.1571, 0.1516, 0.6935], ["O", 0.0369, 0.4098, 0.6953], ["Al", 0.7218, 0.3617, 0.8919], ["O", 0.1929, 0.4248, 0.9016], ["O", 0.498, 0.3398, 0.6872], ["O", 0.3856, 0.0541, 0.6914], ["O", 0.1712, 0.3441, 0.6418], ["O", 0.6748, 0.8808, 0.7426], ["Al", 0.6543, 0.4149, 0.7391], ["Al", 0.5072, 0.9455, 0.8204], ["O", 0.8095, 0.1507, 0.9653], ["Al", 0.5864, 0.5227, 0.8937], ["O", 0.0249, 0.5428, 0.9631], ["O", 0.499, 0.836, 0.6841], ["Al", 0.9283, 0.0702, 0.8898], ["Al", 0.7638, 0.1251, 0.9292], ["O", 0.9751, 0.9962, 0.9646], ["O", 0.189, 0.8421, 0.6416], ["O", 0.4429, 0.8195, 0.8872], ["Hf", 0.2516, 0.652, 0.8002], ["Hf", 0.4865, 0.2472, 0.7936], ["O", 0.3199, 0.8235, 0.8334], ["Al", 0.9533, 0.8576, 0.8453], ["O", 0.4915, 0.5083, 0.9649], ["Al", 0.1988, 0.6926, 0.9504], ["O", 0.9916, 0.9897, 0.645], ["Al", 0.6023, 0.696, 0.7303], ["Al", 0.5283, 0.1967, 0.668], ["O", 0.6441, 0.3213, 0.9615], ["Al", 0.1453, 0.4775, 0.6629], ["Hf", 0.9233, 0.6218, 0.9288], ["O", 0.4915, 0.9947, 0.7401], ["O", 0.9837, 0.5322, 0.7384], ["Hf", 0.6211, 0.8165, 0.8782], ["O", 0.3269, 0.665, 0.6429], ["O", 0.9461, 0.1881, 0.8594], ["O", 0.7392, 0.412, 0.7737], ["O", 0.8267, 0.1514, 0.6405], ["O", 0.6453, 0.8285, 0.6424], ["O", 0.1664, 0.3282, 0.9625], ["O", 0.8169, 0.3895, 0.8571], ["Al", 0.9416, 0.5514, 0.8393], ["O", 0.0219, 0.5031, 0.6416], ["O", 0.9431, 0.2178, 0.9142], ["Hf", 0.2555, 0.8069, 0.8766], ["O", 0.6556, 0.1773, 0.9089], ["O", 0.9614, 0.8312, 0.9193], ["O", 0.8652, 0.1945, 0.7999], ["O", 0.2768, 0.1581, 0.7946], ["O", 0.0975, 0.5963, 0.8616], ["O", 0.6894, 0.1937, 0.6867], ["Hf", 0.6971, 0.0179, 0.6708], ["Hf", 0.0666, 0.7585, 0.7333], ["O", 0.7603, 0.4524, 0.706], ["O", 0.8391, 0.2292, 0.7375], ["O", 0.6609, 0.9548, 0.8405], ["O", 0.1051, 0.1185, 0.9053], ["O", 0.1741, 0.8295, 0.9652], ["O", 0.3079, 0.9966, 0.9067], ["O", 0.7609, 0.959, 0.9141], ["O", 0.5086, 0.0283, 0.6431], ["O", 0.5285, 0.115, 0.814], ["O", 0.4238, 0.6606, 0.7379], ["Al", 0.5153, 0.5763, 0.8226], ["O", 0.3477, 0.6732, 0.9626], ["Hf", 0.0149, 0.3915, 0.8819], ["Hf", 0.6822, 0.5279, 0.6725], ["Al", 0.5048, 0.66, 0.9489], ["O", 0.8854, 0.6786, 0.8309], ["O", 0.8274, 0.681, 0.963], ["O", 0.9637, 0.9834, 0.817], ["Hf", 0.3041, 0.3091, 0.6728], ["Al", 0.3906, 0.0709, 0.7312], ["O", 0.9843, 0.8311, 0.7029], ["Al", 0.4836, 0.6716, 0.6666], ["O", 0.3367, 0.1674, 0.9625], ["O", 0.8197, 0.6538, 0.6424], ["O", 0.14, 0.4436, 0.7673]]}, "structure_after_r2scan": {"lattice_angstrom": [[9.228, 5.328, 0.0], [-9.228, 5.328, 0.0], [0.0, 0.0, 45.2]], "sites_fractional": [["Si", 0.0035, 0.4995, 0.6066], ["Si", 0.1689, 0.8335, 0.6062], ["Si", 0.9978, 0.9951, 0.6092], ["Si", 0.1655, 0.331, 0.6051], ["Si", 0.3311, 0.6668, 0.6056], ["Si", 0.3352, 0.1687, 0.6062], ["Si", 0.5006, 0.5028, 0.6061], ["Si", 0.6655, 0.8321, 0.6062], ["Si", 0.5019, 0.0054, 0.6059], ["Si", 0.6674, 0.336, 0.6064], ["Si", 0.8341, 0.6652, 0.6067], ["Si", 0.8342, 0.164, 0.6053], ["C", 0.1671, 0.6669, 0.5918], ["C", 0.3349, 0.0025, 0.5924], ["C", 0.1652, 0.1637, 0.5935], ["C", 0.3333, 0.5006, 0.5924], ["C", 0.4991, 0.8352, 0.593], ["C", 0.501, 0.3363, 0.5924], ["C", 0.6674, 0.6671, 0.5925], ["C", 0.8335, 0.9966, 0.5926], ["C", 0.6682, 0.1695, 0.5925], ["C", 0.8355, 0.4995, 0.5931], ["C", 0.0007, 0.8322, 0.5935], ["C", 0.0001, 0.3316, 0.592], ["Si", 0.1666, 0.6666, 0.5505], ["Si", 0.3336, 0.0005, 0.5506], ["Si", 0.1658, 0.1653, 0.5511], ["Si", 0.3334, 0.5001, 0.5505], ["Si", 0.4995, 0.8338, 0.5507], ["Si", 0.5002, 0.3341, 0.5506], ["Si", 0.6669, 0.6668, 0.5507], ["Si", 0.8337, 0.9988, 0.5509], ["Si", 0.6667, 0.1673, 0.5506], ["Si", 0.8338, 0.4997, 0.551], ["Si", 0.9999, 0.8332, 0.5513], ["Si", 0.9998, 0.3329, 0.5505], ["C", 0.1667, 0.5, 0.5368], ["C", 0.3333, 0.8333, 0.5368], ["C", 0.1667, 1.0, 0.5368], ["C", 0.3333, 0.3333, 0.5368], ["C", 0.5, 0.6667, 0.5368], ["C", 0.5, 0.1667, 0.5368], ["C", 0.6667, 0.5, 0.5368], ["C", 0.8333, 0.8333, 0.5368], ["C", 0.6667, 1.0, 0.5368], ["C", 0.8333, 0.3333, 0.5368], ["C", 0.0, 0.6667, 0.5368], ["C", 0.0, 0.1667, 0.5368], ["Si", 0.1667, 0.5, 0.4949], ["Si", 0.3333, 0.8333, 0.4949], ["Si", 0.1667, 1.0, 0.4949], ["Si", 0.3333, 0.3333, 0.4949], ["Si", 0.5, 0.6667, 0.4949], ["Si", 0.5, 0.1667, 0.4949], ["Si", 0.6667, 0.5, 0.4949], ["Si", 0.8333, 0.8333, 0.4949], ["Si", 0.6667, 1.0, 0.4949], ["Si", 0.8333, 0.3333, 0.4949], ["Si", 0.0, 0.6667, 0.4949], ["Si", 0.0, 0.1667, 0.4949], ["C", 0.1667, 0.6667, 0.4809], ["C", 0.3333, 0.0, 0.4809], ["C", 0.1667, 0.1667, 0.4809], ["C", 0.3333, 0.5, 0.4809], ["C", 0.5, 0.8333, 0.4809], ["C", 0.5, 0.3333, 0.4809], ["C", 0.6667, 0.6667, 0.4809], ["C", 0.8333, 0.0, 0.4809], ["C", 0.6667, 0.1667, 0.4809], ["C", 0.8333, 0.5, 0.4809], ["C", 0.0, 0.8333, 0.4809], ["C", 0.0, 0.3333, 0.4809], ["Si", 0.1667, 0.6667, 0.4392], ["Si", 0.3333, 0.0, 0.4392], ["Si", 0.1667, 0.1667, 0.4392], ["Si", 0.3333, 0.5, 0.4392], ["Si", 0.5, 0.8333, 0.4392], ["Si", 0.5, 0.3333, 0.4392], ["Si", 0.6667, 0.6667, 0.4392], ["Si", 0.8333, 0.0, 0.4392], ["Si", 0.6667, 0.1667, 0.4392], ["Si", 0.8333, 0.5, 0.4392], ["Si", 0.0, 0.8333, 0.4392], ["Si", 0.0, 0.3333, 0.4392], ["C", 1.0, 0.5, 0.4254], ["C", 0.1667, 0.8333, 0.4254], ["C", 0.0, 0.0, 0.4254], ["C", 0.1667, 0.3333, 0.4254], ["C", 0.3333, 0.6667, 0.4254], ["C", 0.3333, 0.1667, 0.4254], ["C", 0.5, 0.5, 0.4254], ["C", 0.6667, 0.8333, 0.4254], ["C", 0.5, 1.0, 0.4254], ["C", 0.6667, 0.3333, 0.4254], ["C", 0.8333, 0.6667, 0.4254], ["C", 0.8333, 0.1667, 0.4254], ["Si", 1.0, 0.5, 0.3835], ["Si", 0.1667, 0.8333, 0.3835], ["Si", 0.0, 0.0, 0.3835], ["Si", 0.1667, 0.3333, 0.3835], ["Si", 0.3333, 0.6667, 0.3835], ["Si", 0.3333, 0.1667, 0.3835], ["Si", 0.5, 0.5, 0.3835], ["Si", 0.6667, 0.8333, 0.3835], ["Si", 0.5, 1.0, 0.3835], ["Si", 0.6667, 0.3333, 0.3835], ["Si", 0.8333, 0.6667, 0.3835], ["Si", 0.8333, 0.1667, 0.3835], ["C", 0.1667, 0.6667, 0.3695], ["C", 0.3333, 0.0, 0.3695], ["C", 0.1667, 0.1667, 0.3695], ["C", 0.3333, 0.5, 0.3695], ["C", 0.5, 0.8333, 0.3695], ["C", 0.5, 0.3333, 0.3695], ["C", 0.6667, 0.6667, 0.3695], ["C", 0.8333, 0.0, 0.3695], ["C", 0.6667, 0.1667, 0.3695], ["C", 0.8333, 0.5, 0.3695], ["C", 0.0, 0.8333, 0.3695], ["C", 0.0, 0.3333, 0.3695], ["H", 0.1667, 0.6667, 0.3458], ["H", 0.3333, 0.0, 0.3458], ["H", 0.1667, 0.1667, 0.3458], ["H", 0.3333, 0.5, 0.3458], ["H", 0.5, 0.8333, 0.3458], ["H", 0.5, 0.3333, 0.3458], ["H", 0.6667, 0.6667, 0.3458], ["H", 0.8333, 0.0, 0.3458], ["H", 0.6667, 0.1667, 0.3458], ["H", 0.8333, 0.5, 0.3458], ["H", 0.0, 0.8333, 0.3458], ["H", 0.0, 0.3333, 0.3458], ["Si", 0.0014, 0.503, 0.9997], ["Si", 0.1683, 0.8364, 0.001], ["Si", 0.9966, 0.0001, 0.0], ["Si", 0.1642, 0.3296, 0.9984], ["Si", 0.3369, 0.6656, 0.0021], ["Si", 0.3316, 0.1661, 0.9988], ["Si", 0.4975, 0.4963, 0.0008], ["Si", 0.6687, 0.8326, 0.0017], ["Si", 0.4998, 0.0033, 0.9985], ["Si", 0.6613, 0.3296, 0.9977], ["Si", 0.8311, 0.6665, 0.0003], ["Si", 0.8275, 0.1639, 0.0003], ["C", 0.1696, 0.6674, 0.0142], ["C", 0.3339, 0.0016, 0.0138], ["C", 0.1651, 0.1654, 0.0131], ["C", 0.3304, 0.497, 0.014], ["C", 0.5015, 0.8353, 0.0131], ["C", 0.4981, 0.3316, 0.0136], ["C", 0.6657, 0.6648, 0.0147], ["C", 0.8316, 0.9997, 0.0147], ["C", 0.6639, 0.167, 0.0139], ["C", 0.8314, 0.4986, 0.0121], ["C", 0.999, 0.833, 0.0137], ["C", 0.9986, 0.3336, 0.0124], ["Si", 0.1674, 0.6665, 0.056], ["Si", 0.3339, 0.001, 0.0554], ["Si", 0.1666, 0.1663, 0.0552], ["Si", 0.3322, 0.4988, 0.0558], ["Si", 0.5006, 0.8344, 0.0557], ["Si", 0.4997, 0.3325, 0.0553], ["Si", 0.6668, 0.6661, 0.0561], ["Si", 0.8329, 0.9998, 0.056], ["Si", 0.6655, 0.1668, 0.0553], ["Si", 0.8324, 0.499, 0.055], ["Si", 0.9998, 0.8335, 0.0556], ["Si", 0.9998, 0.3334, 0.055], ["C", 0.1667, 0.5, 0.0695], ["C", 0.3333, 0.8333, 0.0695], ["C", 0.1667, 1.0, 0.0695], ["C", 0.3333, 0.3333, 0.0695], ["C", 0.5, 0.6667, 0.0695], ["C", 0.5, 0.1667, 0.0695], ["C", 0.6667, 0.5, 0.0695], ["C", 0.8333, 0.8333, 0.0695], ["C", 0.6667, 1.0, 0.0695], ["C", 0.8333, 0.3333, 0.0695], ["C", 0.0, 0.6667, 0.0695], ["C", 0.0, 0.1667, 0.0695], ["Si", 0.1667, 0.5, 0.1114], ["Si", 0.3333, 0.8333, 0.1114], ["Si", 0.1667, 1.0, 0.1114], ["Si", 0.3333, 0.3333, 0.1114], ["Si", 0.5, 0.6667, 0.1114], ["Si", 0.5, 0.1667, 0.1114], ["Si", 0.6667, 0.5, 0.1114], ["Si", 0.8333, 0.8333, 0.1114], ["Si", 0.6667, 1.0, 0.1114], ["Si", 0.8333, 0.3333, 0.1114], ["Si", 0.0, 0.6667, 0.1114], ["Si", 0.0, 0.1667, 0.1114], ["C", 0.1667, 0.6667, 0.1254], ["C", 0.3333, 0.0, 0.1254], ["C", 0.1667, 0.1667, 0.1254], ["C", 0.3333, 0.5, 0.1254], ["C", 0.5, 0.8333, 0.1254], ["C", 0.5, 0.3333, 0.1254], ["C", 0.6667, 0.6667, 0.1254], ["C", 0.8333, 0.0, 0.1254], ["C", 0.6667, 0.1667, 0.1254], ["C", 0.8333, 0.5, 0.1254], ["C", 0.0, 0.8333, 0.1254], ["C", 0.0, 0.3333, 0.1254], ["Si", 0.1667, 0.6667, 0.1671], ["Si", 0.3333, 0.0, 0.1671], ["Si", 0.1667, 0.1667, 0.1671], ["Si", 0.3333, 0.5, 0.1671], ["Si", 0.5, 0.8333, 0.1671], ["Si", 0.5, 0.3333, 0.1671], ["Si", 0.6667, 0.6667, 0.1671], ["Si", 0.8333, 0.0, 0.1671], ["Si", 0.6667, 0.1667, 0.1671], ["Si", 0.8333, 0.5, 0.1671], ["Si", 0.0, 0.8333, 0.1671], ["Si", 0.0, 0.3333, 0.1671], ["C", 1.0, 0.5, 0.1809], ["C", 0.1667, 0.8333, 0.1809], ["C", 0.0, 0.0, 0.1809], ["C", 0.1667, 0.3333, 0.1809], ["C", 0.3333, 0.6667, 0.1809], ["C", 0.3333, 0.1667, 0.1809], ["C", 0.5, 0.5, 0.1809], ["C", 0.6667, 0.8333, 0.1809], ["C", 0.5, 1.0, 0.1809], ["C", 0.6667, 0.3333, 0.1809], ["C", 0.8333, 0.6667, 0.1809], ["C", 0.8333, 0.1667, 0.1809], ["Si", 1.0, 0.5, 0.2228], ["Si", 0.1667, 0.8333, 0.2228], ["Si", 0.0, 0.0, 0.2228], ["Si", 0.1667, 0.3333, 0.2228], ["Si", 0.3333, 0.6667, 0.2228], ["Si", 0.3333, 0.1667, 0.2228], ["Si", 0.5, 0.5, 0.2228], ["Si", 0.6667, 0.8333, 0.2228], ["Si", 0.5, 1.0, 0.2228], ["Si", 0.6667, 0.3333, 0.2228], ["Si", 0.8333, 0.6667, 0.2228], ["Si", 0.8333, 0.1667, 0.2228], ["C", 0.1667, 0.6667, 0.2368], ["C", 0.3333, 0.0, 0.2368], ["C", 0.1667, 0.1667, 0.2368], ["C", 0.3333, 0.5, 0.2368], ["C", 0.5, 0.8333, 0.2368], ["C", 0.5, 0.3333, 0.2368], ["C", 0.6667, 0.6667, 0.2368], ["C", 0.8333, 0.0, 0.2368], ["C", 0.6667, 0.1667, 0.2368], ["C", 0.8333, 0.5, 0.2368], ["C", 0.0, 0.8333, 0.2368], ["C", 0.0, 0.3333, 0.2368], ["H", 0.1667, 0.6667, 0.2604], ["H", 0.3333, 0.0, 0.2604], ["H", 0.1667, 0.1667, 0.2604], ["H", 0.3333, 0.5, 0.2604], ["H", 0.5, 0.8333, 0.2604], ["H", 0.5, 0.3333, 0.2604], ["H", 0.6667, 0.6667, 0.2604], ["H", 0.8333, 0.0, 0.2604], ["H", 0.6667, 0.1667, 0.2604], ["H", 0.8333, 0.5, 0.2604], ["H", 0.0, 0.8333, 0.2604], ["H", 0.0, 0.3333, 0.2604], ["O", 0.1094, 0.8788, 0.8671], ["Al", 0.1304, 0.269, 0.9267], ["O", 0.9585, 0.7643, 0.7703], ["O", 0.309, 0.5021, 0.6865], ["O", 0.5002, 0.5139, 0.6436], ["O", 0.6632, 0.6974, 0.8038], ["O", 0.4673, 0.8092, 0.791], ["O", 0.6665, 0.812, 0.9643], ["O", 0.5651, 0.6, 0.8615], ["O", 0.8529, 0.8913, 0.8693], ["O", 0.1954, 0.7081, 0.7016], ["O", 0.1402, 0.692, 0.915], ["Hf", 0.4785, 0.154, 0.9348], ["Al", 0.8412, 0.8479, 0.9444], ["Hf", 0.0848, 0.9948, 0.7773], ["O", 0.5373, 0.328, 0.9001], ["O", 0.8994, 0.424, 0.9118], ["O", 0.576, 0.6533, 0.9143], ["Al", 0.1334, 0.9589, 0.9038], ["Al", 0.9999, 0.9766, 0.684], ["O", 0.4862, 0.2381, 0.7469], ["Al", 0.8348, 0.0424, 0.7357], ["O", 0.6532, 0.3392, 0.6433], ["Hf", 0.3262, 0.8502, 0.6722], ["O", 0.4981, 0.011, 0.9621], ["O", 0.5601, 0.4263, 0.8121], ["Al", 0.8563, 0.0616, 0.8275], ["Hf", 0.1983, 0.54, 0.7286], ["Al", 0.8582, 0.3396, 0.7078], ["O", 0.0178, 0.5224, 0.8062], ["Hf", 0.9252, 0.3515, 0.7752], ["O", 0.6138, 0.6471, 0.6925], ["Al", 0.4888, 0.8321, 0.7529], ["O", 0.7702, 0.5544, 0.8982], ["O", 0.9876, 0.0644, 0.7536], ["O", 0.655, 0.5668, 0.7479], ["O", 0.8512, 0.0087, 0.6967], ["O", 0.2076, 0.9563, 0.7449], ["O", 0.2318, 0.7079, 0.7582], ["Hf", 0.7674, 0.6081, 0.7899], ["O", 0.3437, 0.5364, 0.8172], ["O", 0.35, 0.1821, 0.6425], ["O", 0.158, 0.1411, 0.6936], ["O", 0.0384, 0.3969, 0.6951], ["Al", 0.724, 0.353, 0.8925], ["O", 0.1945, 0.4148, 0.9015], ["O", 0.4975, 0.33, 0.6878], ["O", 0.3874, 0.0428, 0.6918], ["O", 0.1727, 0.3385, 0.6419], ["O", 0.6759, 0.8682, 0.7428], ["Al", 0.6502, 0.4012, 0.7389], ["Al", 0.506, 0.9295, 0.8203], ["O", 0.8106, 0.1482, 0.9654], ["Al", 0.5886, 0.5142, 0.8942], ["O", 0.0257, 0.5408, 0.9634], ["O", 0.5005, 0.8291, 0.6848], ["Al", 0.9313, 0.0605, 0.89], ["Al", 0.7668, 0.1172, 0.9294], ["O", 0.9746, 0.9914, 0.9645], ["O", 0.1891, 0.8371, 0.6418], ["O", 0.4473, 0.8126, 0.8874], ["Hf", 0.2516, 0.6352, 0.7995], ["Hf", 0.4856, 0.2309, 0.7937], ["O", 0.3196, 0.8082, 0.8334], ["Al", 0.955, 0.8455, 0.8455], ["O", 0.4916, 0.5058, 0.9652], ["Al", 0.2002, 0.6903, 0.9507], ["O", 0.9913, 0.9838, 0.6449], ["Al", 0.6022, 0.6831, 0.7305], ["Al", 0.53, 0.188, 0.6687], ["O", 0.6454, 0.3186, 0.9617], ["Al", 0.1458, 0.4697, 0.6629], ["Hf", 0.925, 0.6148, 0.9292], ["O", 0.4909, 0.9841, 0.7419], ["O", 0.9802, 0.5118, 0.7375], ["Hf", 0.6239, 0.8064, 0.8783], ["O", 0.3282, 0.6605, 0.6432], ["O", 0.9446, 0.175, 0.8596], ["O", 0.7383, 0.3979, 0.7735], ["O", 0.8271, 0.1468, 0.6408], ["O", 0.6456, 0.8232, 0.6426], ["O", 0.1661, 0.3252, 0.9627], ["O", 0.8195, 0.379, 0.8578], ["Al", 0.9441, 0.54, 0.8399], ["O", 0.0243, 0.4988, 0.6419], ["O", 0.9456, 0.2083, 0.9145], ["Hf", 0.2585, 0.798, 0.8766], ["O", 0.6589, 0.1701, 0.9096], ["O", 0.9642, 0.8244, 0.9196], ["O", 0.8665, 0.1801, 0.7999], ["O", 0.2761, 0.1372, 0.7947], ["O", 0.0993, 0.5858, 0.8624], ["O", 0.6898, 0.1857, 0.6875], ["Hf", 0.6982, 0.0113, 0.6707], ["Hf", 0.064, 0.7431, 0.7325], ["O", 0.7595, 0.4437, 0.7062], ["O", 0.8409, 0.2157, 0.7376], ["O", 0.6612, 0.9401, 0.8402], ["O", 0.1084, 0.11, 0.9057], ["O", 0.1756, 0.8272, 0.9652], ["O", 0.312, 0.9892, 0.9069], ["O", 0.7634, 0.9506, 0.9142], ["O", 0.5089, 0.0218, 0.6434], ["O", 0.5282, 0.0993, 0.8141], ["O", 0.4246, 0.6487, 0.7386], ["Al", 0.5135, 0.559, 0.8231], ["O", 0.3492, 0.6713, 0.9627], ["Hf", 0.0155, 0.3803, 0.8823], ["Hf", 0.6824, 0.5191, 0.6722], ["Al", 0.5064, 0.6568, 0.9489], ["O", 0.8885, 0.6668, 0.831], ["O", 0.8276, 0.6763, 0.9631], ["O", 0.9638, 0.9687, 0.817], ["Hf", 0.3039, 0.2999, 0.6728], ["Al", 0.3891, 0.0572, 0.7314], ["O", 0.9839, 0.8204, 0.7026], ["Al", 0.4861, 0.6659, 0.6668], ["O", 0.3374, 0.1637, 0.9625], ["O", 0.8186, 0.648, 0.6426], ["O", 0.1412, 0.4309, 0.7671]]}, "definitions": "The barrier for holes is the channel's valence edge less the insulator's, and that for electrons is the insulator's conduction edge less the channel's. By our own rule, the glass's valence edge passes over one filled level for every 20 anions, which in oxides usually puts it 0.2 to 0.7 eV under the highest, and with nitrogen can put it further. Its conduction edge passes over up to as many empty levels that are spread over fewer than ten atoms.", "run_times": ["r²SCAN and HSE06 on the channel's crystal (8 atoms): 8 s on 16 vCPUs (Intel Xeon).", "melt, quench and vibrations of the glass with PET-MAD, 6 runs (108 atoms): 1,012 to 2,528 s each on 4 vCPUs (AMD EPYC, Intel Xeon).", "r²SCAN relaxation of the glass in the DFT code, 6 runs (108 atoms): 90 to 277 s each on 16 vCPUs (AMD EPYC, Intel Xeon).", "levels of the glass in the DFT code, once with HSE06 and twice with dielectric-dependent PBE0, 6 runs (108 atoms): 257 to 540 s each on 16 vCPUs (AMD EPYC, Intel Xeon).", "melt and quench of the insulator on the channel with PET-MAD, 10 runs (288 atoms): 1,234 to 1,736 s each on 16 vCPUs (AMD EPYC).", "r²SCAN relaxation of the stack in the DFT code, 10 runs (384 atoms): 197 to 408 s each on 16 vCPUs (AMD EPYC, Intel Xeon)."]}